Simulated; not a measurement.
{"formula": "Cm(OH)2F", "space_group": "P2_1/m", "property": "refractive index and optical absorption", "method": {"name": "r²SCAN by independent particles, moved to HSE06's gap, without excitons, local fields, phonons or spin–orbit coupling", "program": "dft", "known_error": "We have no test on magnets, and in our tests on 54 other crystals with direct gaps over 1.2 eV, it missed the refractive index measured below the gap by 3% on average."}, "notes": ["In a magnet one shift for all transitions is crude, and those within an ion's own shell, which colour many such crystals, are missing. If p, d or f levels of Cm form a band edge, spin–orbit coupling mixes them, which can brighten a weak or forbidden transition, though not one that parity forbids, and can shrink the spread between polarisations. r²SCAN misplaces the f levels of Cm, so the transitions from or to them are unreliable.", "Spin–orbit coupling, which is left out, narrows the band gap by an estimated 0.64 eV, and may move the onsets by as much.", "The onsets share the error of HSE06's gap. We have no test on such magnets, and in our tests on four magnetic dioxides of actinides HSE06 missed the measured gap by 0.3 eV on average.", "The remaining notes are on the crystal's structure and ground state.", "Nearly all the compounds of Cm from which the hull is built are copies of like elements' compounds, so a missing competing phase is likelier than usual.", "The gap in r²SCAN is typically 20 to 30% too narrow, by our tests.", "With spin–orbit coupling a gap in r²SCAN is usually too narrow, so it needn't be nearer the real one than the gap without.", "r²SCAN can choose the wrong magnetic order, or give one to a crystal that really has none."], "values": {"refractive_index_at_long_wavelengths": 1.74, "electronic_permittivity": 3.02, "refractive_index_at_589_nm": 1.76, "refractive_index_at_589_nm_by_polarisation": {"at 7° from a": 1.75, "nearly perpendicular to the ab plane": 1.75, "at 3° from b": 1.76}, "birefringence_at_long_wavelengths": 0.01, "birefringence_at_589_nm": 0.012, "abbe_number": 63, "onset_of_direct_absorption_at_1_per_μm_eV": 6.03, "onset_above_band_gap_eV": 0.53, "onset_of_direct_absorption_at_10_per_μm_eV": 6.51, "direct_absorption_at_589_nm_per_μm": 0, "efficiency_of_an_ideal_solar_cell_0.5_μm_thick_by_direct_absorption_percent": 0.0}, "structure": {"cell": {"a": 6.23, "b": 3.723, "c": 6.342, "beta": 120.19}, "sites": [["Cm", "2e", 0.1597, 0.25, 0.3267], ["O", "2e", 0.109, 0.25, 0.9187], ["O", "2e", 0.8062, 0.25, 0.3937], ["H", "2e", 0.2487, 0.25, 0.8933], ["H", "2e", 0.6386, 0.25, 0.2585], ["F", "2e", 0.5776, 0.25, 0.6812]], "relaxed_in": "r²SCAN", "starting_structure": "a guess, made by putting other elements into another crystal's structure, with its cell estimated from like compounds, by learned potentials and a fit to DFT's volumes"}, "ground_state": {"method": "r²SCAN", "program": "dft", "energy_above_hull_meV_per_atom": 0, "magnetic_order": "antiferromagnetic"}, "notes_on_the_results": {"notes": ["Every transition is moved up by 1.60 eV, which makes the least direct gap 5.68 eV, as in HSE06. The band gap in HSE06 is 5.50 eV, and without phonons nothing is absorbed between the two.", "The transition across r²SCAN's least direct gap is weak: its Kane energy 2|p|²/m is 0.09 eV, as a mean over polarisations. The first transition at that point whose mean Kane energy is 1 eV or more lies 1.00 eV higher.", "Direct absorption that is under 1 per μm, but can still matter in a thick piece, begins at the least direct gap of 5.68 eV.", "Some polarisation reaches 1 per μm at 5.89 eV, and at 6.34 eV all of them do, a spread of 0.45 eV. The first polarisation lies nearly perpendicular to the ac plane and the last at 25° from a, 89° apart.", "Up to 13 eV, the mean ε₂, smoothed by 0.1 eV, has peaks of 0.87 at 6.7 eV and 3.8 at 12.6 eV."]}, "run_times": {"this_property": ["HSE06 single point with band energies (24 atoms, 3×3×3 k-mesh, bands at 7 k-points, spin-polarised): 2.7 min on 16 vCPUs (AMD EPYC).", "r²SCAN single point with independent-particle optics, 2 runs (24 atoms, 144 k-points, spin-polarised): 21 s (1 k-point for the optics, 86 empty bands) and 11 min (109 empty bands, k·p interpolation between the k-points) on 16 vCPUs (AMD EPYC).", "Together these used 3.6 vCPU-hours."]}}